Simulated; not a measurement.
{"formula": "EuIn2As2", "space_group": "P6_3/mmc", "property": "the elastic constants, and the bulk, shear and Young's moduli, in HSE06", "method": {"name": "small strains in HSE06, starting from the crystal as relaxed in HSE06", "program": "dft", "run_in": "HSE06", "in_general": "The crystal is relaxed in HSE06, with D3 dispersion if its ground state is in HSE06+D3 or has layers, chains or molecules, and strained slightly along each independent direction, in its magnetic order. Each cell's atoms are relaxed on a coarse k-mesh, and r²SCAN's change of stress on a fine one corrects for that, except in magnetic, correlated or nearly gapless insulators. The moduli are Hill's means at 0 K. The DFT code relaxes the crystal and each strained cell's atoms, and gives the stresses. Our own scripts combine them and fit the constants.", "caveats": ["Those differ slightly, which adds to the error of any difference between the runs, and can by itself fail a check."]}, "caution": "Some of these results are doubtful; see the notes after them.", "values": {"bulk_modulus_in_HSE06_in_GPa": 50, "shear_modulus_in_HSE06_in_GPa": 34, "Young's_modulus_in_HSE06_in_GPa": 84}, "structure": {"cell": {"a": 4.24, "c": 18.052}, "sites": [["Eu", "2a", 0, 0, 0], ["In", "4f", "1/3", "2/3", 0.1725], ["As", "4f", "1/3", "2/3", 0.6076]], "relaxed_in": "HSE06", "starting_structure": "a measured one from the Crystallography Open Database"}, "notes_on_the_results": {"notes": ["The DFT code strained the relaxed crystal in HSE06. Its largest moment is 6.93 μB. Its stresses are corrected for a coarse k-mesh by runs of r²SCAN. r²SCAN has next to no gap there, so a second coarse mesh checks that correction.", "Elastic constants in GPa (atoms relaxed under strains of about 2%, x along a and y in the plane of a and b): C₁₁ = 99.8, C₁₂ = 23.6, C₁₃ = 27.4, C₃₃ = 93.9, C₄₄ = 31.6.", "A polycrystal, by Hill's mean: bulk modulus 50.1 GPa, shear modulus 34.5 GPa, Young's modulus 84.1 GPa, Poisson's ratio 0.22.", "A strain moves atoms by up to 0.07 Å, so a constant may depend on the strain's size.", "With 50 k-points on the coarse mesh in place of 25, the bulk and shear moduli are 50.3 and 34.6 GPa, and single strains' stiffnesses move by up to 1%.", "Held at HSE06's lattice and not its own, and with its atoms relaxed, r²SCAN gives a bulk modulus of 49.2 GPa and a shear modulus of 31.6 GPa."], "on_the_method": {"caveats": ["The DFT code strained the relaxed crystal in HSE06. Its largest moment is 6.93 μB. Its stresses are corrected for a coarse k-mesh by runs of r²SCAN.", "With 50 k-points on the coarse mesh in place of 25, the bulk and shear moduli are 50.3 and 34.6 GPa, and single strains' stiffnesses move by up to 1%."]}}, "run_times": {"this_calculation": ["r²SCAN relaxation in a fixed cell for the elastic constants, 5 runs (10 atoms, 784 k-points, spin-polarised, 5 steps): 4.0 to 24 min each on 16 vCPUs (Intel Xeon), summing to 60 min.", "HSE06 relaxation in a fixed cell for the elastic constants, 3 runs (10 atoms, 25 k-points, spin-polarised, 4 steps): 54 to 68 s each on 16 vCPUs, summing to 3.1 min.", "HSE06 relaxation in a fixed cell for the elastic constants, 2 runs (10 atoms, 25 k-points, spin-polarised): 5.7 min (4 steps) and 12 min (3 steps) on 16 vCPUs.", "r²SCAN single point for the elastic constants, 9 runs (10 atoms, spin-polarised): from 8 s (25 k-points) to 17 s (50 k-points) on 4 vCPUs (Intel Xeon), summing to 1.7 min.", "r²SCAN single point for the elastic constants, 5 runs (10 atoms, 784 k-points, spin-polarised): 73 s to 4.2 min each on 16 vCPUs (Intel Xeon), summing to 11 min.", "HSE06 single point for the elastic constants, 2 runs (10 atoms, 50 k-points, spin-polarised): 50 s to 1.7 min each on 16 vCPUs.", "HSE06 single point for the elastic constants, 2 runs (10 atoms, 50 k-points, spin-polarised): 3.8 to 8.6 min each on 16 vCPUs.", "Together these used 29 vCPU-hours."]}}